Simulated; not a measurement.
{"formula": "K3Cu3Th2S7", "space_group": "Cmcm", "property": "orbital make-up of the electronic states", "method": {"name": "r²SCAN, with Löwdin's projections of the states", "program": "our DFT code", "known_error": "In our tests on 61 crystals, our DFT code and VASP agreed within 0.05 eV on a centre and 1 point on a share nine times in ten, but another choice of orbitals often changes a share by 10 to 60% of itself, and typically moves a centre by 0.1 eV, or by 0.3 for an early metal's d and 0.7 for a metal's p."}, "notes": ["Our DFT code projects the states on free atoms' orbitals, made orthogonal by Löwdin's method, and our own script averages over energy, so counts and shares are approximate.", "A shell's centre is the mean energy of the middle 80% of its filled states, over all its element's atoms, and its marks are the means around their 10% and 90% points. Its count includes its share of the bonds, so a formally empty shell has one too.", "Energies are from the valence-band top, and states are counted down to −12 eV, or −17 for K 3p, Th 6d and S 3p. A shell may have gaps between its marks, so its centre is a mean and needn't be a level. Weight in a distant band can pull a mark far out, and the centre too.", "The shares of the highest filled and the lowest empty state are means over any states that are degenerate with them. Those within 0.3 eV can differ, since a flatter band nearby can outweigh that state.", "In reality the 5f states of Th are much changed by spin–orbit coupling and by correlation, which are left out, so their figures are only a rough guide.", "The rest of the states lies in shells that aren't named, such as most elements' outer s, or in no orbital, as between the atoms. Most metals' empty p shells aren't projected on, so their neighbours' counts and shares take in part of that weight.", "The d shell of Th is wide enough to take in part of the neighbours' states, so its weight in the filled states can be too high.", "The f shell of Th is empty in the free atom, so its count is mixed in from other states, and its weight in the filled states depends much on the projection.", "r²SCAN puts the empty f levels of Th too low, so their share of the lowest empty states can be too high.", "These states are calculated without spin–orbit coupling, which would split Th 5f and Th 6d.", "The remaining notes are on the crystal's structure and ground state.", "r²SCAN puts Cu's and Ag's filled d levels too high, so such a compound's gap is typically 0.6 to 1.1 eV too narrow, and can close."], "structure": {"cell": {"a": 4.057, "b": 14.174, "c": 24.697}, "sites": [["K", "4c", 0, 0.0692, 0.25], ["K", "8f", 0, 0.4541, 0.5619], ["Cu", "4c", 0, 0.3416, 0.25], ["Cu", "8f", 0, 0.2626, 0.037], ["Th", "8f", 0, 0.1905, 0.6418], ["S", "4c", 0, 0.7495, 0.25], ["S", "8f", 0, 0.1427, 0.532], ["S", "8f", 0, 0.1818, 0.1196], ["S", "8f", 0, 0.4345, 0.1728]], "relaxed_in": "r²SCAN", "starting_structure": "a measured one from the Crystallography Open Database"}, "values": {"filled_shells": {"K 3p": {"electrons_per_atom": 6.0, "centre_eV": -14.14, "lower_mark_eV": -14.4, "upper_mark_eV": -13.9}, "Cu 3d": {"electrons_per_atom": 9.7, "centre_eV": -1.88, "lower_mark_eV": -3.6, "upper_mark_eV": -0.7}, "Th 6d": {"electrons_per_atom": 2.3, "centre_eV": null, "lower_mark_eV": null, "upper_mark_eV": -1.4}, "Th 5f": {"electrons_per_atom": 0.7, "centre_eV": -1.99, "lower_mark_eV": -3.9, "upper_mark_eV": -0.7}, "S 3p": {"electrons_per_atom": 4.8, "centre_eV": -3.06, "lower_mark_eV": -4.5, "upper_mark_eV": -1.0}}, "shares_within_0.3_eV_of_the_valence_band_top_percent": {"Cu 3d": 53, "S 3p": 41, "Th 6d": 2, "Th 5f": 2, "the rest": 3}, "shares_within_0.3_eV_of_the_conduction_band_bottom_percent": {"Th 6d": 66, "S 3p": 11, "Th 5f": 7, "Cu 3d": 2, "the rest": 15}, "shares_of_the_highest_filled_state_percent": {"Cu 3d": 51, "S 3p": 43, "Th 6d": 2, "Th 5f": 2, "the rest": 1}, "shares_of_the_lowest_empty_state_percent": {"Th 6d": 69, "S 3p": 10, "Cu 3d": 1, "Th 5f": 1, "the rest": 19}}, "ground_state": {"method": "r²SCAN", "program": "our DFT code", "energy_above_hull_meV_per_atom": 0, "magnetic_order": "none"}, "notes_on_the_results": {"notes": ["Part of Th 6d lies far down, among the s bands, which pull its lower mark down to −12.7 eV, and can pull its centre too, which comes out at −4.51 eV, so neither is given as a value.", "The highest energy at which K 3p holds most of the states is −13.92 eV, and the next band begins 0.35 eV above that.", "The remaining notes are on the crystal's structure and ground state.", "The crystal's relaxation began in space group Pbcn with 60 atoms in the primitive cell, and ended within 0.03 Å of the higher symmetry of space group Cmcm."]}, "run_times": {"this_property": ["Our DFT code, r²SCAN single point with density of states (30 atoms, 147 k-points, 588-point k-mesh for the density of states): 1.8 min on 16 vCPUs (AMD EPYC)."]}}